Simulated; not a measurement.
{"formula": "CdSnSbP", "space_group": "Cc", "property": "self-trapping of a carrier as a small polaron", "of": {"carrier": "electron"}, "method": {"name": "r²SCAN+rVV10 supercell at one k-point, searched from several distortions in PBEsol, with the carrier's self-interaction avoided by taking its energy from an orbital of the distorted, neutral cell and its forces from a run with a twentieth of it, and corrected for the cell's size", "program": "VASP 6.6.1, with our DFT code for the permittivities, and pydefect 0.10.1 for the correction", "known_error": "In 34 cases in oxides and halides, of which only three were free holes, it agreed with measurement on whether a carrier traps itself."}, "notes": ["A starting distortion around a single atom was calculated for Sn, and for no other element.", "The values leave out spin–orbit coupling."], "caution": "The crystal's structure or ground state is in some doubt; see the notes after the results.", "structure": {"cell": {"a": 8.801, "b": 8.81, "c": 7.432, "beta": 125.24}, "sites": [["Cd", "4a", 0, 0.1485, 0], ["Sn", "4a", 0.0355, 0.3877, 0.5012], ["Sb", "4a", 0.1457, 0.121, 0.7504], ["P", "4a", 0.1446, 0.3806, 0.251]], "relaxed_in": "r²SCAN+rVV10", "starting_structure": "a calculated one from the Open Quantum Materials Database"}, "values": {"trapping_energy_eV": 0.0}, "ground_state": {"method": "r²SCAN+rVV10", "program": "our DFT code", "energy_above_hull_meV_per_atom": 20, "magnetic_order": "none"}, "notes_on_the_results": {"notes": ["The supercell has 48 atoms, and its images lie 11.5 Å apart. In that cell, at one mean-value k-point, away from Γ, VASP relaxed two starting distortions with PBEsol, in which none bound the electron, and then the likeliest of them with r²SCAN+rVV10. In r²SCAN+rVV10, at that k-point, the undistorted cell's lowest empty orbital is 40% on Sn, 28% on P, 23% on Sb and 10% on Cd, counting only what lies within spheres about the atoms, which would miss much of it if it is s-like.", "No self-trapped electron was found. Held on and around one Sn (one with 2 P and 2 Sb neighbours), it costs 0.98 eV more than a free electron at the conduction-band bottom, and is on the verge of spreading out. So the trapping energy is given as 0. A large polaron, wider than the cell, isn't ruled out.", "The remaining notes are on the crystal's structure and ground state.", "In r²SCAN+rVV10, a gap as narrow as this crystal's is often half the real one, or less."]}, "run_times": {"this_property": ["Our DFT code, r²SCAN single point, 2 runs (8 atoms): 9 s (36 k-points) and 16 s (180 k-points) on 4 vCPUs (Intel Xeon 6975P-C).", "Our DFT code, r²SCAN single point with band energies, 4 runs (8 atoms, 100 k-points): from 8 s (bands at 1 k-point) to 52 s (bands at 177 k-points) on 4 vCPUs, summing to 89 s.", "Our DFT code, r²SCAN DFPT permittivity and Born charges with their ground state (8 atoms, 32 k-points): 2.9 min on 4 vCPUs (AMD EPYC 9R45).", "Our DFT code, r²SCAN DFPT Γ-point phonons with their ground state (8 atoms, 32 k-points): 21 min on 4 vCPUs (AMD EPYC 9R45).", "pydefect, finite-size charge corrections, 2 runs: 3 to 4 s each on 4 vCPUs (AMD EPYC)."]}}